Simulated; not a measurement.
{"formula": "YSc2Ru", "space_group": "Immm", "property": "optical response and colour of a metal", "method": {"name": "r²SCAN", "program": "dft", "known_error": "In our tests on 21 metals, its reflectance near 633 nm missed the measured one by 4 percentage points in the median, but by 19 to 28 in copper, TiN and AuAl₂, and in an earlier test by 38 in VN."}, "notes": ["The spectrum is that of independent particles, without local fields or spin–orbit coupling. The free electrons' damping isn't calculated, but taken as 0.1 eV. The transitions between bands are smeared by 0.1 eV, and their lifetimes, which would smooth peaks and dips, are left out.", "A reflectance is a flat surface's at normal incidence, and the colour is that of its mirror reflection in daylight. They and ε are means over polarisations. The film is free-standing and has that mean ε, and the sunlight is AM1.5G. The sphere is far smaller than the wavelength, and a value for a range is a mean over photon energy. The dip is the lowest clear local minimum from 390 to 750 nm, and its place is only rough.", "The lowest plasmon is taken as the first energy at which ε₁ rises through zero with an ε₂ under 2, or under 5 if that zero is sharp. The strongest peak of energy loss can lie far higher. Over 8 eV ε₁ often grazes zero, so the plasmon can be many eV wide, and another zero could have counted. Its energy hasn't been tested against measurement."], "structure": {"cell": {"a": 3.393, "b": 5.091, "c": 10.366}, "sites": [["Y", "2a", 0, 0, 0], ["Sc", "4j", 0.5, 0, 0.3014], ["Ru", "2c", 0.5, 0.5, 0]], "relaxed_in": "r²SCAN", "starting_structure": "a calculated one from the Alexandria database"}, "values": {"unscreened_plasma_energy_of_free_electrons_eV": 3.47, "least_unscreened_plasma_energy_over_polarisations_eV": 2.75, "polarisation_of_plasmon_and_onset": "along a", "lowest_plasmon_eV": 12.29, "interband_onset_eV": null, "reflectance_percent": {"450 nm": 48, "550 nm": 48, "633 nm": 46, "650 nm": 47}, "permittivity_at_633_nm": {"ε1": 2.1, "ε2": 14}, "dip_in_reflectance": {"wavelength_nm": 600, "reflectance_percent": 45}, "interband_ε2": {"0.5 eV": 38, "0.75 eV": 31, "1 eV": 26, "1.25 eV": 25, "1.5 eV": 22, "2 eV": 14, "3 eV": 13, "5 eV": 6.6}, "colour_CIELAB": {"L*": 75, "a*": -4, "b*": -1, "C*": 4}, "sunlight_absorbed_by_an_opaque_piece_percent": 46, "daylight_through_a_10_nm_film_percent": 27, "width_of_hyperbolic_range_eV": 0.0, "absorption_of_a_small_sphere_in_water_um2_per_um3": {"400 to 700 nm": 16, "700 to 1350 nm": 6.3}, "mean_interband_ε2_from_800_to_2500_nm": 28}, "ground_state": {"method": "r²SCAN", "program": "dft", "energy_above_hull_meV_per_atom": 76, "magnetic_order": "none"}, "notes_on_the_results": {"notes": ["The free electrons' plasma energy is 3.47 eV (3.8 along a, 3.7 along b and 2.7 along c). The plasmon is given for light polarised along a, where the crystal conducts best. That polarisation's ε₁ first rises through zero at 1.82 eV, but with an ε₂ of 12 that is too damped to count as a plasmon. The lowest zero that is sharp, or has little loss, is the plasmon at 12.29 eV.", "Up to 8 eV, the mean ε₂ of the transitions between bands has a local peak of 19 at 2.3 eV. For light polarised along a, the ε₂ of the transitions between bands is already over 1 at 0.3 eV, the lowest energy that is looked at, so no onset is given. A clear window, in which it stays under 1 just above the plasmon, is looked for only where the plasmon lies under 5 eV.", "At 633 nm, depending on the polarisation, it reflects 43% along a, 44% along b and 50% along c, a contrast of 7 points.", "The absorption of a small sphere of it in water has no strong, clear peak between 0.5 and 5 eV, but rises to 82 μm² per μm³ by 5 eV. The sphere's plasmon needs ε₁ near −3.5 and a small ε₂.", "From 2.35 eV to 3.64 eV, ε₁ is negative for one polarisation and positive for another, and that is the widest of several such stretches. But to count as hyperbolic it has to be larger in size than ε₂ in both, and no such range is 0.05 eV wide. Within that stretch it comes nearest at 3.12 eV, where ε is 3.1 + 14i along a, 0.85 + 11i along b and −2.6 + 13i along c."]}, "run_times": {"this_property": ["r²SCAN single point with independent-particle optics (4 atoms, 648 k-points, 324-point k-mesh for the optics, 72 bands, k·p interpolation between the k-points): 53 s on 4 vCPUs (Intel Xeon)."]}}